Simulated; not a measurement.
{"fragment": "CFO", "formula": "COF", "face": "Rh(111)", "about": "Part of a network of reactions for the thermal atomic layer deposition of Rh on itself. The slab was cut from the crystal at rev-vdW-DF2's lattice (a = 3.811 Å), and is 6.6 Å thick, with its lowest 50% of atoms held. In rev-vdW-DF2's tests of this slab with Cl, CO and an adatom, a finer k-mesh than the energies' moved an energy of adsorption by up to 0.01 eV (0.6%), a wider cell (where the site was the same) by 0.04 eV (2.1%), and more held layers by 0.06 eV (3.0%), where the percentages are of those energies' mean size. The clean slab has no moment in rev-vdW-DF2, but r²SCAN+rVV10 has a magnetic state that is 3 meV an atom lower, which isn't used.", "method": "Plane-wave PAW DFT. rev-vdW-DF2 made the structures and vibrations, from starts that learned potentials proposed, and r²SCAN+rVV10, optB88-vdW and RPBE are single points on those structures. optB88-vdW is close kin to rev-vdW-DF2, so their agreement shows little, and RPBE has no dispersion, so it binds large fragments too weakly. A star marks what is adsorbed. Each fragment is alone in its cell on a clean face, where a film that grows is crowded and rough. Energies are electronic, with no zero-point energy unless they say so. The slab is Rh64, with its lowest 32 atoms held, in a cell of 1.01 nm² by 22.5 Å, with a dipole correction. Its k-mesh is 2×2 shifted for structures and 3×3 shifted for energies, which are extrapolated from a Gaussian smearing of 0.2 eV. Each energy had a search for lower electronic states. rev-vdW-DF2's also tested for a magnet, and the other methods have spin only where it found one. Free molecules and solids were relaxed in rev-vdW-DF2 too, in cells and meshes of their own, and each method has one cutoff for them and the slab. Atoms count as bonded within 1.22 times the sum of their covalent radii plus 0.1 Å, and hollows of different stacking aren't told apart. Wavenumbers are with the slab held still, so by the reduced mass the stretch of a bond to one of its atoms is too low, by up to about half where that atom is much the lighter.", "search": "The learned potential PET-MAD relaxed 112 starts, which were made by docking it at random sites. It then tried 64 changes to the lowest. Another learned potential relaxed 144 more starts. DFT relaxed 2 of the proposed structures.", "known_errors": ["Against 9 binding energies of H, O and small molecules on Ru, Rh and Ir, derived from measurements, the mean absolute error was 0.33 eV (29% of the mean size) in rev-vdW-DF2, 0.49 (43%) in r²SCAN+rVV10, 0.33 (29%) in optB88-vdW and 0.29 (25%) in RPBE. In rev-vdW-DF2, all of them were too strong. RPBE's error is mostly that of NH₃ and two alkanes, which it binds too weakly or not at all. In rev-vdW-DF2, 7 differences between them of over 0.2 eV (0.61 on average) were 25% off, and 100% had the right sign. So rev-vdW-DF2 missed our pass mark (0.2 eV and 25%, with differences under 50% off and 85% right in sign). Trends between faces are barely tested. No measured case had a halogen, a precursor or a large ligand, or was on Mo or a compound.", "A random 75 early fragments were searched again, about three times as hard and from another seed. In rev-vdW-DF2 that found a state over 0.1 eV lower (3% of a mean formation energy) in 6 of them, by at most 0.8 eV. The larger ones among them had had about 50 to 65 starts on PET-MAD, where later ones have 112."], "first_starts_that_became_something_else_on_PET-MAD": {"CO* + F*": 17}, "formation_energy_eV": {"reaction": "H2O(g) + CH4(g) + HF(g) → CFO* + 3.5 H2(g)", "rev-vdW-DF2": 1.56, "r²SCAN+rVV10": 1.6, "optB88-vdW": 1.47, "RPBE": 2.3, "range": "0.83 eV, 48% of their mean size (0.13 eV without RPBE)", "signs": "agree"}, "in_rev-vdW-DF2": {"bonded": "O to 1 Rh; C to 1 Rh", "bonds_to_the_slab_Å": {"O1–Rh(s)": [2.17], "C2–Rh(s)": [1.95]}, "own_bonds_Å": {"O1–C2": 1.25, "C2–F3": 1.35}, "bader_charge_e": -0.37, "bader_charges_e": {"O1": -1.07, "C2": 1.32, "F3": -0.62}, "work_function_eV": {"clean": 5.43, "with_it": 5.66}, "d_band_centre_of_the_bonded_atoms_when_clean_eV": -1.77, "largest_move_of_a_slab_atom_Å": 0.13, "wavenumbers_cm-1": "45 131 135 249 338 476 695 1050 1438", "poses_and_their_eV_above_it_on_the_structures_mesh": [["O to 1 Rh; C to 1 Rh", 0.0], ["O to 1 Rh; C to 2 Rh", 0.07]], "structure_Å": "O1 0.00 0.00 2.12; C2 0.61 -1.06 1.92; F3 0.98 -1.74 3.02; Rh(s) -0.34 0.61 0.07; Rh(s) 1.02 -1.73 0.13"}, "run_times": ["a search for a fragment's poses with the learned potential PET-MAD (67 atoms): 314 s on 16 vCPUs (AMD EPYC).", "relaxations with a learned potential, and not DFT (67 atoms): 17 s on one shared H100.", "rev-vdW-DF2 relaxation of a slab, 3 runs (64 to 67 atoms): 27 to 46 s each on 16 vCPUs (AMD EPYC).", "rev-vdW-DF2 single point on a slab, with a search for lower electronic states, 4 runs (64 to 67 atoms): 21 to 254 s each on 16 vCPUs (AMD EPYC).", "r²SCAN+rVV10 single point on a slab, with a search for lower electronic states, 2 runs (64 to 67 atoms): 103 to 342 s each on 16 vCPUs (AMD EPYC, Intel Xeon).", "optB88-vdW single point on a slab, with a search for lower electronic states, 2 runs (64 to 67 atoms): 43 to 60 s each on 16 vCPUs (AMD EPYC, Intel Xeon).", "RPBE single point on a slab, with a search for lower electronic states, 2 runs (64 to 67 atoms): 26 to 106 s each on 16 vCPUs (AMD EPYC, Intel Xeon).", "rev-vdW-DF2 force constants of an adsorbate by finite differences in the DFT code (67 atoms): 255 s on 16 vCPUs (AMD EPYC)."]}